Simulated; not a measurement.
{"formula": "Ag2TeSe2S", "space_group": "Cc", "property": "refractive index and optical absorption", "method": {"name": "r²SCAN+rVV10 by independent particles, moved to HSE06's gap, without excitons, local fields, phonons or spin–orbit coupling", "program": "dft", "known_error": "In our tests on 54 crystals with direct gaps over 1.2 eV, it missed the refractive index measured below the gap by 3% on average, while Abbe numbers were about a quarter too high, and absorption near the edge was often only half the measured."}, "notes": ["Local fields, which are strong in a molecule or a molecular ion, would lower the index most along its bonds, and can halve the birefringence. If p, d or f levels of Te form a band edge, spin–orbit coupling mixes them, which can brighten a weak or forbidden transition, though not one that parity forbids.", "The onsets share the error of HSE06's gap. In our tests on 80 compounds of Cu or Ag, HSE06 missed the measured gap by 0.35 eV on average, and was usually too narrow.", "The remaining notes are on the crystal's structure and ground state.", "r²SCAN+rVV10 puts Cu's and Ag's filled d levels too high, so such a compound's gap is typically 0.6 to 1.1 eV too narrow, and can close."], "caution": "The crystal's structure or ground state is in some doubt; see the notes after the results.", "structure": {"cell": {"a": 6.983, "b": 11.809, "c": 7.485, "beta": 113.1}, "sites": [["Ag", "4a", 0, 0.0753, 0], ["Ag", "4a", 0.0238, 0.2635, 0.5099], ["Te", "4a", 0.4996, 0.0958, 0.4971], ["Se", "4a", 0.2488, 0.3889, 0.8168], ["Se", "4a", 0.2507, 0.0569, 0.7851], ["S", "4a", 0.2896, 0.2554, 0.3453]], "relaxed_in": "r²SCAN+rVV10", "starting_structure": "a calculated one from the Open Quantum Materials Database"}, "values": {"refractive_index_at_long_wavelengths": 3.5, "electronic_permittivity": 12.3, "refractive_index_at_589_nm": 4.41, "refractive_index_at_589_nm_by_polarisation": {"along b": 3.99, "at 47° from c": 4.25, "at 24° from a": 4.99}, "birefringence_at_long_wavelengths": 0.261, "birefringence_at_589_nm": 0.993, "abbe_number": null, "onset_of_direct_absorption_at_1_per_μm_eV": 1.63, "onset_above_band_gap_eV": 0.34, "onset_of_direct_absorption_at_10_per_μm_eV": 1.81, "direct_absorption_at_589_nm_per_μm": 33, "efficiency_of_an_ideal_solar_cell_0.5_μm_thick_by_direct_absorption_percent": 24.1}, "ground_state": {"method": "r²SCAN+rVV10", "program": "dft", "energy_above_hull_meV_per_atom": 3, "magnetic_order": "none"}, "notes_on_the_results": {"notes": ["Every transition is moved up by 0.55 eV, which makes the least direct gap 1.29 eV, as in HSE06. That is also its band gap.", "The transition across r²SCAN+rVV10's least direct gap, at Γ, is weak: its Kane energy 2|p|²/m is 0.02 eV, as a mean over polarisations. The first transition at that point whose mean Kane energy is 1 eV or more lies 0.61 eV higher.", "Direct absorption that is under 1 per μm, but can still matter in a thick piece, begins at the least direct gap of 1.29 eV.", "The polarisations' onsets lie close together: their spread, from where one reaches 1 per μm to where all do, is 0.06 eV.", "Up to 8 eV, the mean ε₂, smoothed, has a peak of 15 at 2.5 eV.", "Light of 589 nm lies above the direct gap, so the index there is the real part of a complex one, which we haven't tested and which can change fast with the wavelength. The mean index doesn't rise from 656 nm to 486, where it is 4.85 and 3.71, so it has no Abbe number.", "Sunlight (AM1.5G) offers 36.2 mA/cm² above the band gap of 1.29 eV, of which a film 500 nm thick on a mirror, with no reflection at its front, absorbs 26.6. With only the radiative loss of a perfect absorber with that gap, a film's efficiency would be 24.1%.", "The remaining notes are on the crystal's structure and ground state.", "The crystal's relaxation moved far from the starting structure."]}, "run_times": {"this_property": ["HSE06 single point with band energies (12 atoms, 63 k-points, bands at 7 k-points): 90 s on 16 vCPUs (AMD EPYC).", "r²SCAN+rVV10 single point with independent-particle optics, 2 runs (12 atoms, 5×5×5 k-mesh): 30 s (1 k-point for the optics, 18 empty bands) and 4.6 min (53 empty bands) on 16 vCPUs (AMD EPYC).", "Together these used 1.8 vCPU-hours."]}}